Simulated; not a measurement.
{"formula": "SnGe3", "space_group": "P-4m2", "property": "vacancy", "of": {"defect": "Sn vacancy", "charge": 0}, "method": {"name": "r²SCAN supercell, relaxed in a fixed cell", "program": "dft", "known_error": "In 25 pure metals the vacancy's energy was 0.3 eV from the measured one on average and up to 1.1 eV off; no alloy or metallic compound was checked, and of magnetic compounds only two oxides, whose O vacancies were 0.3 and 0.9 eV too high."}, "notes": ["It is in a supercell of 48 atoms that repeats every 11.1 Å.", "Its cell was run without spin, so no moment was looked for. The defect shifts the Fermi level of so small a cell, so the energy can lie 0.5 eV above a lone defect's.", "The values leave out spin–orbit coupling.", "The remaining notes are on the crystal's structure and ground state.", "r²SCAN puts grey tin, the reference for Sn, about 0.1 eV per atom too far below white tin, the metal (against the real difference in Mehl et al., arXiv:2010.07168). So a metal's formation energy can be about 0.1 eV too high for each Sn atom, as our fit to measured intermetallics also finds, with a wide scatter. That changes its energy above the hull only where elemental Sn is a competing phase."], "caution": "Some of these results are doubtful; see the notes after them.", "values": {"formation_energy_with_its_atom_put_in_its_element_eV": 2.5, "the_same_with_no_atom_moved_eV": 3.34, "element_as": "grey Sn (space group Fd-3m)", "change_of_net_moment_muB": null}, "structure": {"cell": {"a": 4.17, "c": 5.929}, "sites": [["Sn", "1a", 0, 0, 0], ["Ge", "1c", 0.5, 0.5, 0.5], ["Ge", "2g", 0, 0.5, 0.2675]], "relaxed_in": "r²SCAN", "starting_structure": "an ordered model of a disordered alloy, made by putting other elements into a structure from the Materials Project or the Crystallography Open Database and relaxing it with the learned potential PET-OMat"}, "ground_state": {"method": "r²SCAN", "program": "dft", "energy_above_hull_meV_per_atom": 48, "magnetic_order": "none"}, "notes_on_the_results": {"notes": ["Relaxing moves the nearest atoms: 4 Ge by 0.39 Å inwards on average. The distances that shorten by 0.4 Å or more, to under 3.6 Å, are 1 Ge–Ge from 4.17 to 3.13 Å and 1 Ge–Ge from 4.17 to 3.28 Å.", "A learned potential (PET-OMat) gave DFT its first guess, and found no other low minimum by pushing the atoms around this vacancy. From the undistorted crystal, DFT reached the same energy.", "The crystal lies above a mixture that has elemental Sn, so Sn's chemical potential in it may be above the element's, which would raise the energy by as much.", "The remaining notes are on the crystal's structure and ground state.", "The ground state's bands, in r²SCAN, touch or overlap only slightly, and that functional can close a real gap."]}, "run_times": {"this_property": ["The learned potential PET-OMat, relaxations of a supercell with a vacancy (47 atoms, 1 defect position): 30 s on 16 vCPUs (AMD EPYC).", "r²SCAN relaxation in a fixed cell, 2 runs (12 k-points, 5 steps): 4 s (48 atoms) and 4 s (47 atoms) on one H100 GPU.", "r²SCAN relaxation in a fixed cell (47 atoms, 12 k-points, 7 steps): 3.3 min on 4 vCPUs (Intel Xeon 6975P-C).", "r²SCAN single point, 3 runs: from 11 s (4 atoms, 144 k-points) to 98 s (47 atoms, 12 k-points) on 4 vCPUs, summing to 3.0 min.", "r²SCAN single point (47 atoms, 140 k-points): 4.3 min on 16 vCPUs (AMD EPYC).", "Together these used 1.7 vCPU-hours and 9 s of an H100.", "Its runs, timed or not, include those on the perfect crystal, but not any shared ones behind its element's energy."]}}